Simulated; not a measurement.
{"formula": "Cr3N2", "space_group": "I4/mmm", "property": "band gap", "method": {"name": "HSE06, without phonons or spin–orbit coupling", "program": "dft", "known_error": "In our tests HSE06 left no gap in two magnets that are measured to have one of about 1 eV or more."}, "notes": ["The calculation keeps the crystal's symmetry, so it could miss a gap that needs orbitals or charges to order, or atoms to pair.", "The remaining notes are on the crystal's structure and ground state.", "r²SCAN can give a metal moments that are too large, or that the real one lacks, and can choose the wrong order.", "r²SCAN puts the magnetic metals Cr, Fe and Co too low in energy beside many of their compounds, so this crystal's energy above the hull may be too high."], "structure": {"cell": {"a": 2.926, "c": 11.628}, "sites": [["Cr", "2a", 0, 0, 0], ["Cr", "4e", 0, 0, 0.3431], ["N", "4e", 0, 0, 0.1688]], "relaxed_in": "r²SCAN", "starting_structure": "a calculated one from the Alexandria database"}, "values": {"band_gap_eV": 0.0}, "ground_state": {"method": "r²SCAN", "program": "dft", "energy_above_hull_meV_per_atom": 83, "band_gap_eV": 0.0, "magnetic_order": "ferrimagnetic"}, "notes_on_the_results": {"notes": ["It isn't counted as a half-metal in HSE06: the majority spin has a gap of 0.51 eV, but the Fermi level lies at or beyond its upper edge."]}, "run_times": {"this_property": ["HSE06 single point with band energies, 2 runs (5 atoms, 486 k-points, bands at 7 k-points, spin-polarised): 21 to 26 s each on 16 vCPUs (AMD EPYC).", "PBEsol+U single point, 2 runs (5 atoms, 75 k-points, spin-polarised): 5 s each on 4 vCPUs (AMD EPYC).", "PBEsol+U search for the lowest filling of the orbitals (5 atoms, 75 k-points, spin-polarised, light settings): 3 s on 4 vCPUs (AMD EPYC).", "Together these used 13 vCPU-minutes."]}}